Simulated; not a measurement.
{"film": "amorphous GeO₂", "guest": "Mn", "charge": "0", "method": "Plane-wave PAW DFT in our DFT code, at Γ, in fixed periodic cells with one added atom of the guest. Many starts were proposed by a learned potential, and r²SCAN found every structure here, with a cutoff of 330 eV, coarse grids and a held total spin. Energies are single points at those structures, with a free spin and the program's search for lower electronic states, in r²SCAN, r²SCAN+rVV10 and PBEsol at 570 eV, and in HSE06 and DD-PBE0 at 510 eV. (The cutoffs are smooth, and the program's warnings quote their upper ends, 10% higher.) Another method may prefer another site, spin or path than r²SCAN's. DD-PBE0 is PBE0 with 1/ε∞ of exact exchange, here 0.4. A full shell with a wide gap was tested for a magnetic state only in r²SCAN. There is no spin–orbit coupling, and no thermal or zero-point term. A cell's highest filled and lowest empty Kohn–Sham levels are given where they lie at the guest, shifted for its images, which can put them outside the gap.", "cells": "The film is modelled by 6 periodic cells, with no surface, which were chosen from 11 for a low energy and a wide gap. First the learned potential PET-MAD-S 1.6 quenched them from the melt at a median rate of about 60 K/ps, with springs to keep hot anions from pairing. r²SCAN, in an earlier build of our DFT code, then aged each by keeping whichever of over 100 local disturbances lowered it, and r²SCAN+rVV10 relaxed it to zero stress. This record uses 2 of them.", "check_against_measurements": "This film and charge haven't been checked. In the method's main check, which it missed, singly charged ions' barriers in SiO₂ and As₂Se₃ were about a quarter too low. Six looser comparisons were from 56% too low to 31% too high, and four disputed or doubtful measurements were missed by factors of 2 to 9.", "known_errors": "Cells' barriers scatter by a median 21% of their mean. A missed chain leaves a barrier too high, and a missed site too low. Searched twice as hard from another seed, 11 barriers under 2.8 eV moved by a mean of 7% (37% at worst). Higher ones are usually too high: 11 moved by a mean of 12% (39% at worst), mostly downwards. The RPA, at r²SCAN's structures, differed from 113 full shells' barriers by a mean of 4%, and VASP's r²SCAN from 14 barriers by 1%. In cells four times as large, 9 barriers at charge +1 moved by a mean of 1.4%, and 3 other saddles weren't found again. Real films have rarer and deeper traps, and other defects, than a few small cells do.", "film_alone": {"atoms_in_a_cell": {"Ge": 36, "O": 72}, "density_g_per_cm3": 3.45, "r²SCAN_permittivity_at_Γ_as_a_median_of_three_cells": {"static": 5.12, "optical": 2.5}, "gap_at_Γ_eV": {"r²SCAN": 4.08, "r²SCAN+rVV10": 4.04, "PBEsol": 3.39, "HSE06": 5.33, "DD-PBE0": 7.73}}, "definitions": "A cell's barrier is the highest top on the lowest chain of hops found that takes the guest from its lowest site to a site at least 10 Å away, and counts from the lowest site. The search, in r²SCAN, pulled the guest from the low sites in many directions, ran elastic bands between some of them, converged the saddles that mattered, and relaxed to both sides of each. The other methods were run only at the first site and r²SCAN's one or two highest tops, so they can miss their own highest. It's that atom's own barrier, with no field and no other defect. The charge is the whole cell's, and the barrier has no correction for its images. The film's strain energy is that of its atoms as they stand, with the guest taken away, over the untouched film. Its lasting change compares the last site with the first, each emptied and relaxed. Two of the film's atoms count as bonded up to 0.33 Å over their covalent radii's sum, unless both are Si, Ge, B or P and they share two or more N, O or C neighbours. A bond is listed as broken or made only if their distance also changes by over 0.5 Å, and a metal's contacts with metals, Si or Ge aren't listed.", "this_charge's_mean_energy_over_the_stablest_at_mid-gap_eV": {"r²SCAN": 0.46, "HSE06": 1.09}, "mean_barrier_eV": {"r²SCAN": 2.64, "r²SCAN+rVV10": 2.63, "PBEsol": 2.29, "HSE06": 2.7, "DD-PBE0": 2.96}, "methods_spread_percent_of_r²SCAN's": 25, "methods_agree_on_the_cells'_order": true, "rates": {"about": "log₁₀ of the rate a second of such a move, from each method's mean barrier, with an assumed prefactor of 10¹³ a second, no field, and the film and the charge unchanged. An error of 0.2 eV is 1.5 powers of ten at 400 °C.", "100 °C": {"r²SCAN": -22.7, "r²SCAN+rVV10": -22.5, "PBEsol": -17.9, "HSE06": -23.5, "DD-PBE0": -27.0, "r²SCAN's_slowest_and_fastest_cells": [-24.6, -20.6]}, "400 °C": {"r²SCAN": -6.8, "r²SCAN+rVV10": -6.7, "PBEsol": -4.1, "HSE06": -7.2, "DD-PBE0": -9.2, "r²SCAN's_slowest_and_fastest_cells": [-7.8, -5.6]}}, "by_cell": {"cell 1": {"search": "16 paths that a learned potential proposed, 306 pulls (56 of them drawing together atoms of the film that had lost a bond) and 22 bands met 223 sites and 60 converged saddles, in 18,199 force calls, of which the last 3,897 gained little or nothing.", "barrier_eV": {"r²SCAN": 2.78, "r²SCAN+rVV10": 2.76, "PBEsol": 2.38, "HSE06": 2.92, "DD-PBE0": 3.27}, "r²SCAN": {"lowest_site": {"film's_bonds_changed": {"broken": {"Ge–O": 1}}, "neighbours_Å": "O 1.91, O 2.12, O 2.14, O 2.22", "guest's_Bader_charge_e": 1.54, "cell's_moment_μB": 5.0, "guest's_Hirshfeld_moment_μB": 4.58, "highest_filled_level": {"over_the_film's_valence_edge_eV": 2.45, "share_on_the_guest": 0.63}, "film's_strain_energy_eV": 5.49, "atoms_within_3.6_Å_of_the_guest_xyz": "O 0.45 1.74 -0.64; O -0.71 -1.83 0.81; O -1.77 0.49 1.10; O 1.86 -0.60 1.05; O 0.98 -0.97 -2.28; O -0.14 -0.48 3.02; Ge -1.74 -1.03 2.31; Ge 0.19 2.25 -2.24; Ge 1.38 -1.20 2.70; O -1.35 1.58 -2.77; Ge -0.99 -3.33 -0.03; O -1.07 -2.87 -1.74; Ge 3.49 -0.03 0.68; O 3.35 1.04 -0.69"}, "highest_top": {"distance_from_the_lowest_site_Å": 9.6, "film's_bonds_changed_since_then": {"broken": {"Ge–O": 2}, "made": {"Ge–O": 2}}, "neighbours_Å": "O 1.95, O 2.06, O 2.13, O 2.21, O 2.51", "guest's_Bader_charge_e": 1.51, "cell's_moment_μB": 5.0, "guest's_Hirshfeld_moment_μB": 4.56, "film's_strain_energy_eV": 7.5, "atoms_within_3.6_Å_of_the_guest_xyz": "O -0.56 -0.19 1.85; O 0.92 1.28 -1.32; O 0.53 -1.38 -1.54; O 1.48 -1.36 0.91; O -1.99 1.46 0.47; Ge 0.97 -0.01 -2.61; Ge 1.36 -2.55 -0.37; Ge -2.10 0.64 2.07; Ge 0.60 -1.07 2.94; Ge 2.36 2.08 -0.64; O -2.01 -2.50 0.89; O -0.57 0.36 -3.31; O 2.01 2.57 1.01; O 3.39 0.70 -0.69"}, "hops": [{"top_eV": 2.48, "neighbours_at_the_top_Å": "O 1.86, O 1.86, O 2.05", "next_site_eV": 1.8, "neighbours_there_Å": "O 1.80, O 1.81, O 1.99, O 2.03", "guest_moves_Å": 3.2, "film's_largest_move_Å": 2.0, "lesser_sites_passed": 1}, {"top_eV": 2.28, "neighbours_at_the_top_Å": "O 1.89, O 1.90, O 2.12, O 2.16", "next_site_eV": 0.53, "neighbours_there_Å": "O 1.95, O 2.12, O 2.15, O 2.19, O 2.27", "guest_moves_Å": 1.8, "film's_largest_move_Å": 1.8, "lesser_sites_passed": 1}, {"top_eV": 2.27, "neighbours_at_the_top_Å": "O 2.06, O 2.19, O 2.22, O 2.22, O 2.22, O 2.26", "next_site_eV": 0.95, "neighbours_there_Å": "O 2.08, O 2.12, O 2.17, O 2.20, O 2.28, O 2.28", "guest_moves_Å": 1.6, "film's_largest_move_Å": 3.3, "lesser_sites_passed": 2}, {"top_eV": 2.2, "neighbours_at_the_top_Å": "O 1.99, O 2.12, O 2.19", "next_site_eV": 1.57, "neighbours_there_Å": "O 1.93, O 2.08, O 2.27, O 2.36, O 2.39, O 2.43", "guest_moves_Å": 4.7, "film's_largest_move_Å": 0.5, "lesser_sites_passed": 1}, {"top_eV": 2.42, "neighbours_at_the_top_Å": "O 2.08, O 2.11, O 2.21, O 2.24, O 2.25, O 2.38", "next_site_eV": 2.03, "neighbours_there_Å": "O 1.97, O 2.13, O 2.21, O 2.24, O 2.27, O 2.51", "guest_moves_Å": 0.4, "film's_largest_move_Å": 1.7, "lesser_sites_passed": 1}, {"top_eV": 2.78, "neighbours_at_the_top_Å": "O 1.95, O 2.06, O 2.13, O 2.21, O 2.51", "next_site_eV": 1.97, "neighbours_there_Å": "O 2.03, O 2.10, O 2.22, O 2.31, O 2.33", "guest_moves_Å": 3.0, "film's_largest_move_Å": 1.2}], "film's_bonds_changed_at_the_end": {"broken": {"Ge–O": 3}, "made": {"Ge–O": 4}}, "lasting_change_in_the_film_eV": 2.19}}, "cell 2": {"search": "16 paths that a learned potential proposed, 394 pulls (46 of them drawing together atoms of the film that had lost a bond) and 25 bands met 215 sites and 51 converged saddles, in 17,631 force calls, of which the last 3,936 gained little or nothing.", "barrier_eV": {"r²SCAN": 2.49, "r²SCAN+rVV10": 2.5, "PBEsol": 2.21, "HSE06": 2.48, "DD-PBE0": 2.66}, "r²SCAN": {"lowest_site": {"film's_bonds_changed": {"broken": {"Ge–O": 1}}, "neighbours_Å": "O 1.91, O 2.12, O 2.19, O 2.25, O 2.44, O 2.57", "guest's_Bader_charge_e": 1.53, "cell's_moment_μB": 5.0, "guest's_Hirshfeld_moment_μB": 4.54, "highest_filled_level": {"over_the_film's_valence_edge_eV": 2.48, "share_on_the_guest": 0.65}, "film's_strain_energy_eV": 5.67, "atoms_within_3.6_Å_of_the_guest_xyz": "O 0.24 -1.90 0.05; O 1.80 1.12 0.09; O -0.56 2.10 0.25; O 0.29 1.01 -1.99; O -1.88 -0.36 1.51; O 0.63 -0.09 2.49; Ge 0.91 2.53 -0.92; O -2.84 -0.52 -0.94; Ge -0.90 -0.92 2.85; Ge -0.68 -3.06 0.90; Ge -3.01 -1.38 0.57; Ge 3.40 0.44 -0.01; Ge -1.94 2.64 1.17"}, "highest_top": {"distance_from_the_lowest_site_Å": 4.2, "film's_bonds_changed_since_then": {"made": {"Ge–O": 1}}, "neighbours_Å": "O 1.97, O 2.02, O 2.20", "guest's_Bader_charge_e": 1.53, "cell's_moment_μB": 5.0, "guest's_Hirshfeld_moment_μB": 4.66, "highest_filled_level": {"over_the_film's_valence_edge_eV": 0.93, "share_on_the_guest": 0.04}, "film's_strain_energy_eV": 7.29, "atoms_within_3.6_Å_of_the_guest_xyz": "O -1.75 -0.85 -0.32; O 1.02 -0.48 1.68; O 0.56 -1.94 -0.88; Ge -0.72 -1.57 -2.24; O 0.54 2.77 -0.28; O 2.89 1.45 -0.18; Ge 0.53 0.02 3.34; Ge 2.39 -1.72 1.74; Ge 1.97 2.54 -1.23; Ge -3.29 -0.92 0.47"}, "hops": [{"top_eV": 1.52, "neighbours_at_the_top_Å": "O 2.01, O 2.02, O 2.05, O 2.45, O 2.48", "next_site_eV": 1.29, "neighbours_there_Å": "O 2.05, O 2.08, O 2.13, O 2.23, O 2.41, O 2.52", "guest_moves_Å": 2.8, "film's_largest_move_Å": 1.1}, {"top_eV": 2.49, "neighbours_at_the_top_Å": "O 1.97, O 2.02, O 2.20", "next_site_eV": 1.3, "neighbours_there_Å": "O 1.90, O 1.94, O 2.49, O 2.49", "guest_moves_Å": 4.1, "film's_largest_move_Å": 1.9, "lesser_sites_passed": 2}, {"top_eV": 1.64, "neighbours_at_the_top_Å": "O 1.87, O 2.04, O 2.53", "next_site_eV": 0.95, "neighbours_there_Å": "O 1.91, O 1.94, O 2.42, O 2.61", "guest_moves_Å": 2.7, "film's_largest_move_Å": 1.2, "lesser_sites_passed": 1}, {"top_eV": 1.49, "neighbours_at_the_top_Å": "O 1.92, O 2.07, O 2.35, O 2.46", "next_site_eV": 1.39, "neighbours_there_Å": "O 1.92, O 2.21, O 2.22, O 2.33", "guest_moves_Å": 3.1, "film's_largest_move_Å": 1.7, "lesser_sites_passed": 1}], "film's_bonds_changed_at_the_end": {"broken": {"Ge–O": 4}, "made": {"Ge–O": 4}}, "lasting_change_in_the_film_eV": 4.07}}}, "doubts": ["Some of these results are doubtful; see the notes after them."], "notes_on_the_results": {"doubts": ["In cell 1 the guest leaves the film damaged, so a lower way probably exists, which may be a collective one.", "In cell 2 the guest leaves the film damaged, so a lower way probably exists, which may be a collective one."]}, "run_times": ["further relaxations at one charge, in r²SCAN at the searches' cutoff, in our DFT code, 2 runs (109 atoms): 128 to 143 s each on one H100.", "a stretch of the search for hops, in r²SCAN at the searches' cutoff, in our DFT code, 5 runs (109 atoms): 750 to 2,479 s each on one H100.", "searches for saddles and their ends with a learned potential, and not DFT, 4 runs (109 atoms): 186 to 395 s each on one shared H100.", "saddles from proposed paths, in r²SCAN at the searches' cutoff, in our DFT code, 2 runs (109 atoms): 579 to 701 s each on one H100.", "bands that could complete a lower chain, in r²SCAN at the searches' cutoff, in our DFT code, 3 runs (109 atoms): 31 to 80 s each on one H100.", "single points in r²SCAN, with the search for lower states, in our DFT code, 8 runs (108 to 109 atoms): 125 to 1,191 s each on 8 vCPUs (AMD EPYC 9755).", "single points in r²SCAN, then r²SCAN+rVV10, then PBEsol, with the search for lower states, in our DFT code, 4 runs (109 atoms): 311 to 598 s each on 8 vCPUs (AMD EPYC 9755).", "single points in HSE06, then DD-PBE0, with the search for lower states, in our DFT code, 4 runs (109 atoms): 36 to 42 s each on one H100.", "relaxations of the film with the guest taken out, in r²SCAN at the searches' cutoff, in our DFT code, 2 runs (108 atoms): 562 to 669 s each on 4 vCPUs (AMD EPYC 9755)."]}